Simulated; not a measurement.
{"formula": "Dy3Ga5O12", "space_group": "Ia-3d", "property": "relaxed structure and ground state", "method": {"name": "r²SCAN+D3", "program": "our DFT code", "in_general": "The crystal is relaxed with density functional theory in our DFT code, a plane-wave PAW code, using r²SCAN+D3, with spin. That is r²SCAN, a meta-GGA functional, with the D3(BJ) correction for dispersion forces. DFT starts from a learned potential's guess (PET-MAD or PET-OMat) where that lies near the starting structure, and from the starting structure too where the guess goes far. A few collinear magnetic orders are tried wherever a moment survives, and the relaxation keeps the starting symmetry unless such an order lowers it. All this is at 0 K, for perfectly ordered crystals, without zero-point energy, spin–orbit coupling or a Hubbard U. D3 adds an attraction between pairs of atoms, whose strength goes by their elements and their numbers of neighbours. It is used with Becke–Johnson damping and without its three-body term. D4 has one, but its pair terms differ too, since they depend on charges and have other fitted numbers. In the binding between layers, chains or molecules, that difference outweighed the triples in about half of 38 crystals that we compared. For some elements the pairs' strength can change abruptly with the number of neighbours, which put steps of up to 75 meV per atom in the energies of their measured crystals as we scaled the cells. Such steps turned up with Cr, Mn, Fe, Co, Ni, Ge, Mo, Tc, Ru, Pd, In, Sn, W, Re, Tl and Pb, though seldom with some of them.", "caveats": ["Holding 4f in the core leaves false steps in formation energy. Beyond La's own error against measurement, our sesquioxides in plain r²SCAN are bound too weakly by 0.4 eV for each Pr, 0.25 for Nd and 0.1 for Sm, and too strongly by up to 0.1 for Tb to Er and 0.2 for Tm.", "The steps are smaller in alloys. The energy above competing phases mostly cancels these steps. A frozen 4f shell overstates the lanthanides' contraction. In our r²SCAN tests against measured cells, insulators' volumes were typically 2% too large with Pr or Nd and 1 to 2% too small with Dy to Tm, against 0.5% too large with Y, La or Lu.", "Our PAW files hold the 4f electrons of Dy in the core, as those of a trivalent ion, so its 4f moments and levels are left out unless a method treats that shell by name."]}, "notes": ["Dy is calculated as trivalent, with its 4f electrons held in the core, so their moment and levels are left out. Its PAW file is pslibrary's, regenerated by Quantum ESPRESSO 7.5's atomic code with an added f projector that was set by agreement with VASP.", "Holding 4f in the core leaves false steps in formation energy. Beyond La's own error against measurement, our sesquioxides in plain r²SCAN are bound too weakly by 0.4 eV for each Pr, 0.25 for Nd and 0.1 for Sm, and too strongly by up to 0.1 for Tb to Er and 0.2 for Tm. Gd's and Lu's, with 4f in the valence, are 0.15 and 0.2 too weak on that scale. The steps are smaller in alloys. The energy above competing phases mostly cancels these steps. A frozen 4f shell overstates the lanthanides' contraction. In our r²SCAN tests against measured cells, insulators' volumes were typically 2% too large with Pr or Nd and 1 to 2% too small with Dy to Tm, against 0.5% too large with Y, La or Lu."], "values": {"volume_Å3_per_atom": 11.44, "density_g_per_cm3": 7.46, "formation_energy_eV_per_atom": -2.881, "band_gap_eV": 4.26, "least_direct_gap_eV": 4.26, "magnetic_order_without_4f_moments": "none"}, "structure": {"cell": {"a": 12.233}, "sites": [["Dy", "24c", 0.125, 0, 0.25], ["Ga", "16a", 0, 0, 0], ["Ga", "24d", 0.375, 0, 0.25], ["O", "96h", 0.0277, 0.0559, 0.6499]], "relaxed_in": "r²SCAN+D3", "starting_structure": "a measured one from the Crystallography Open Database", "before_relaxation": {"space_group": "Ia-3d", "cell": {"a": 12.306}, "sites": [["Dy", "24c", 0.125, 0, 0.25], ["Ga", "16a", 0, 0, 0], ["Ga", "24d", 0.375, 0, 0.25], ["O", "96h", 0.0278, 0.0549, 0.6499]]}}, "measured": ["Measured at 300 K: a = 12.306 Å (Patzke et al., Zeitschrift für Kristallographie - New Crystal Structures 214, 143, 1999; COD 8101510). The relaxed volume is 1.8% smaller. In the measured cell, the relaxed fractional coordinates put every atom within 0.02 Å of its measured place."], "notes_on_the_results": {"notes": ["Relaxed Dy₃Ga₅O₁₂: space group Ia-3d, 80 atoms in the primitive cell, 11.44 Å³ per atom, 7.46 g/cm³", "Neighbours: Dy has 8 O (4 at 2.34 and 4 at 2.42 Å). Ga1 has 6 O at 1.99 Å [GaO₆ octahedron, angles 84 to 96°]. Ga2 has 4 O at 1.84 Å [GaO₄ tetrahedron, angles 99 to 115°]. O has 2 Ga at 1.84 and 1.99 Å (127° apart) and 2 Dy at 2.34 and 2.42 Å. The shortest Dy–Ga distance is 3.06 Å, Ga–Ga 3.42 Å and Dy–Dy 3.75 Å.", "Formation energy: −2.881 eV per atom, from hcp Dy (space group P6_3/mmc, with weak ferromagnetic 5d moments in r²SCAN+D3), α-Ga (space group Cmce) and O₂ molecules.", "Magnetism: no moments survive from a start with parallel spins. Dy's 4f moment is left out, since its 4f electrons are held in the core.", "Band gap (r²SCAN+D3): 4.26 eV, direct, at Γ."]}, "run_times": {"this_calculation": ["The learned potential PET-OMat, first guess at the structure, which DFT may not use (80 atoms): 10 s on 4 vCPUs (AMD EPYC).", "Our DFT code, r²SCAN+D3 single point, 2 runs (80 atoms): 15 s (3×3×3 k-mesh, spin-polarised) and 15 s (4×4×4 k-mesh) on 16 vCPUs (AMD EPYC).", "Our DFT code, r²SCAN+D3 relaxation (80 atoms, 3×3×3 k-mesh, 6 steps): 14 s on 16 vCPUs (AMD EPYC).", "Our DFT code, r²SCAN+D3 single point with band energies, 3 runs (80 atoms, 3×3×3 k-mesh): from 13 s (bands at 8 k-points) to 14 s (bands at 2 k-points) on 16 vCPUs (AMD EPYC), summing to 40 s.", "s-dftd3, D3 dispersion energies at several volumes (80 atoms): 1 s on 4 vCPUs (AMD EPYC).", "Together these used 23 vCPU-minutes."]}}